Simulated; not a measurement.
{"formula": "HgC2NH2I2", "space_group": "P-1", "property": "band gap", "method": {"name": "HSE06, without phonons or spin–orbit coupling, but for the values that name the coupling", "program": "dft", "known_error": ""}, "notes": ["HSE06's band edges were sought on its k-mesh, at points where the ground state's bands lie at or near their edges, and where its own levels pointed to a narrower gap. So a place that symmetry doesn't fix is usually taken from those bands, and is only rough.", "The change that spin–orbit coupling makes to the gap is from HSE06 made self-consistent with it.", "Coordinates of k are in the reciprocal axes of the conventional cell."], "values": {"band_gap_eV": 3.33, "gap_type": "indirect", "valence_top_at": "zone-boundary point k = (−0.5, 0.5, 0.5)", "conduction_bottom_at": "near k = (0.15, 0.19, −0.55)", "least_direct_gap_eV": 3.46, "least_direct_gap_at": "near k = (0.2, 0.33, −0.4)", "band_gap_with_spin_orbit_eV": 3.14, "least_direct_gap_with_spin_orbit_eV": 3.24}, "structure": {"cell": {"a": 6.975, "b": 6.984, "c": 8.396, "alpha": 95.87, "beta": 110.03, "gamma": 112.63}, "sites": [["Hg", "2i", 0.1018, 0.2795, 0.3937], ["C", "2i", 0.3254, 0.8356, 0.006], ["C", "2i", 0.4619, 0.0635, 0.8521], ["N", "2i", 0.289, 0.9, 0.8595], ["H", "2i", 0.1832, 0.702, 0.0107], ["H", "2i", 0.4316, 0.1145, 0.7319], ["I", "2i", 0.0528, 0.7614, 0.3551], ["I", "2i", 0.3479, 0.3647, 0.2072]], "relaxed_in": "r²SCAN+rVV10", "starting_structure": "a measured one from the Crystallography Open Database"}, "ground_state": {"method": "r²SCAN+rVV10", "program": "dft", "energy_above_hull_meV_per_atom": 188, "band_gap_eV": 2.57, "band_gap_with_spin_orbit_eV": 2.4, "magnetic_order": "none"}, "run_times": {"this_property": ["HSE06 single point with band energies, 2 runs (16 atoms): 14 s (18 k-points, bands at 5 k-points) and 31 s (36 k-points, bands at 11 k-points) on 16 vCPUs (AMD EPYC).", "HSE06+SOC single point with band energies (16 atoms, 18 k-points, bands at 5 k-points): 89 s on 32 vCPUs (Intel Xeon).", "Together these used 59 vCPU-minutes."]}}